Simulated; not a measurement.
{"formula": "KBePO4", "space_group": "Pna2_1", "property": "Seebeck coefficient against doping and temperature", "of": {"carriers": "electrons"}, "method": {"name": "Boltzmann equation at a constant relaxation time, on HSE06's bands with spin–orbit coupling, as our own script fitted them to its levels and r²SCAN's", "program": "The DFT code and BoltzTraP2 26.3.1", "known_error": "In our only tests with gaps over 1 eV in r²SCAN, on three oxides and TiCoSb, whose gaps reach 2.2 eV, it fell short of all 14 measured coefficients, typically by a third. Our checks add no k-points between the lines that a note describes, so a value can occasionally be off by several times what they show, above all where many bands cross near an edge, as in a supercell."}, "notes": ["Each mass is that of one parabolic band with as many electrons and the same conductivity or Seebeck coefficient.", "The values without an axis are for grains of all orientations side by side.", "While one sign of carrier conducts, the coefficient depends on how the relaxation time changes with energy, and not on its length. The second set of values has scattering in proportion to the density of states, which in doped crystals missed measurements by more, nearly always falling short, and sometimes had the wrong sign.", "The highest power factor is sought among the dopings of 10¹⁷ to 10²¹ per cm³ that give the coefficient the carriers' own sign, and leave the Fermi level within 0.5 eV of the gap.", "Doping only moves the Fermi level in the static crystal's bands, which is crude at 10²¹ per cm³. Phonon drag and polarons are left out, and whether the crystal can be so doped or so heated isn't calculated.", "The remaining notes are on the crystal's structure and ground state.", "The gap in r²SCAN is typically 20 to 30% too narrow, by our tests."], "caution": "Some of these results are doubtful; see the notes after them.", "structure": {"cell": {"a": 8.342, "b": 8.503, "c": 4.93}, "sites": [["K", "4a", 0.0019, 0.2133, 0], ["Be", "4a", 0.1836, 0.4113, 0.5112], ["P", "4a", 0.191, 0.5813, 0.0126], ["O", "4a", 0.009, 0.5914, 0.0126], ["O", "4a", 0.241, 0.2388, 0.6096], ["O", "4a", 0.2474, 0.043, 0.2255], ["O", "4a", 0.2486, 0.4513, 0.2085]], "relaxed_in": "r²SCAN", "starting_structure": "a measured one from the Crystallography Open Database"}, "values": {"net_doping_per_cm3": [1e+18, 1e+19, 1e+20, 1e+21], "seebeck_coefficient_microvolt_per_K": {"300 K": [-416, -224, -74, null], "600 K": [-506, -310, -133, null], "900 K": [-559, -362, -176, null]}, "seebeck_coefficient_with_scattering_by_density_of_states_microvolt_per_K": {"300 K": [-372, -184, -49, null], "600 K": [-460, -265, -96, null], "900 K": [-510, -314, -133, null]}, "seebeck_coefficient_by_axis_microvolt_per_K": {"a": {"300 K": [-417, -225, -73, null], "600 K": [-506, -310, -132, null], "900 K": [-558, -361, -175, null]}, "b": {"300 K": [-416, -224, -74, null], "600 K": [-506, -310, -133, null], "900 K": [-560, -362, -177, null]}, "c": {"300 K": [-416, -224, -74, null], "600 K": [-506, -310, -133, null], "900 K": [-560, -362, -177, null]}}, "conductivity_over_relaxation_time_1e18_per_ohm_m_s": {"300 K": [0.051, 0.51, 4.9, null], "600 K": [0.05, 0.49, 4.8, null], "900 K": [0.048, 0.48, 4.7, null]}, "conductivity_over_relaxation_time_by_axis_1e18_per_ohm_m_s": {"a": {"300 K": [0.051, 0.51, 5.0, null], "600 K": [0.05, 0.5, 4.8, null], "900 K": [0.048, 0.48, 4.7, null]}, "b": {"300 K": [0.051, 0.51, 4.9, null], "600 K": [0.05, 0.5, 4.9, null], "900 K": [0.049, 0.49, 4.8, null]}, "c": {"300 K": [0.05, 0.5, 4.9, null], "600 K": [0.049, 0.49, 4.8, null], "900 K": [0.048, 0.48, 4.7, null]}}, "fermi_level_above_the_conduction_band_bottom_eV": {"300 K": [-0.06, 0.01, 0.14, null], "600 K": [-0.18, -0.05, 0.12, null], "900 K": [-0.31, -0.13, 0.09, null]}, "conductivity_mass_in_electron_masses": {"300 K": [0.56, 0.56, 0.57, null], "600 K": [0.57, 0.57, 0.58, null], "900 K": [0.58, 0.58, 0.6, null]}, "seebeck_mass_in_electron_masses": {"300 K": [0.55, 0.55, 0.55, null], "600 K": [0.55, 0.55, 0.55, null], "900 K": [0.55, 0.55, 0.56, null]}, "highest_power_factor_over_relaxation_time_1e10_W_per_m_K2_s": {"300 K": 3.1, "600 K": 8.5, "900 K": 15}, "doping_at_that_power_factor_per_cm3": {"300 K": 3e+19, "600 K": 1e+20, "900 K": 2e+20}, "seebeck_coefficient_at_that_power_factor_microvolt_per_K": {"300 K": -134, "600 K": -135, "900 K": -134}, "gap_of_these_bands_eV": 7.21}, "ground_state": {"method": "r²SCAN", "program": "dft", "energy_above_hull_meV_per_atom": 0, "magnetic_order": "none"}, "notes_on_the_results": {"notes": ["The bands are r²SCAN's, corrected by a fit to HSE06's own levels at 38 k-points. Near the edges the fit misses a point that is left out of it by about 1 meV, on average.", "The bands have a gap of 7.21 eV, against a gap of 6.07 eV in r²SCAN with spin–orbit coupling.", "Within 0.3 eV of their bottom, the conduction bands have minima at Γ (one valley).", "The sums count the calculated bands' states within 1.2 eV of the band edges, with BoltzTraP2's limit on the Fermi function's argument (fd._FD_XMAX) set to 60. For the second set, our script finds the mean squared velocity at each energy in bins of 0.005 meV, on up to eight randomly shifted k-meshes.", "BoltzTraP2 interpolated the bands from 287 k-points that symmetry leaves distinct, and misses further points near the edges by about 1 meV. The crystal's lattice planes lie up to 8.5 Å apart, so each k-point near a band edge was put on a line of 16 across the zone, at right angles to those planes. As a check, the sums were repeated with lines of half as many, and with a Fourier series that is smoother from one line to the next, each time with other random shifts. That changes the given tables of Seebeck coefficients and conductivities by 5% or less, with a coefficient's size taken as at least 86 μV/K and at most 500.", "A null Seebeck coefficient at one doping is where the Fermi level would lie over 0.5 eV beyond the gap, which wasn't calculated."]}, "run_times": {"this_property": ["r²SCAN+SOC single point with band energies, 4 runs (28 atoms, 24 k-points): from 23 s (bands at 4 k-points) to 2.0 min (bands at 68 k-points) on 16 vCPUs (Intel Xeon), summing to 4.7 min.", "Gaussian-process model of a hybrid's correction to the bands, 3 runs: 1 to 2 s each on 4 vCPUs (AMD EPYC), summing to 4 s.", "HSE06+SOC single point with band energies, 3 runs (28 atoms, 12 k-points, light settings): from 2.5 min to 4.4 min (both of those: bands at 9 k-points) on 32 vCPUs (Intel Xeon), summing to 11 min.", "r²SCAN+SOC single point with band energies, 3 runs (28 atoms, 24 k-points, bands at 70 k-points): 97 s to 3.1 min each on 16 vCPUs (Intel Xeon), summing to 7.7 min.", "BoltzTraP2, band interpolation and Boltzmann transport, 3 runs (28 atoms, 28 bands): from 38 s to 44 s (both of those: 287 irreducible k-points) on 4 vCPUs (AMD EPYC), summing to 2.1 min.", "BoltzTraP2, band interpolation and search for valleys (28 atoms, 28 bands, 83 irreducible k-points): 4 s on 4 vCPUs (AMD EPYC).", "Together these used 9.4 vCPU-hours."]}}